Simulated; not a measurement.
{"formula": "Ca3Cu3(PO4)4", "space_group": "P2_1/c", "property": "electric field gradients and quadrupole couplings", "method": {"name": "r²SCAN+U (U = 3 eV on Cu)", "program": "dft", "known_error": "In our tests on 74 crystals, none a known magnet or with a U, 83 quadrupole couplings lay typically 10% from the measured ones, but small ones can be far off, and in four salts with nearly degenerate d orbitals Fe's Mössbauer splittings were mostly 1.6 to 3 times too large."}, "notes": ["The gradients are for atoms at rest. Vzz is the tensor's principal value of largest size. A coupling is the size of eQVzz/h, for the isotope's tabulated quadrupole moment Q (Stone, IAEA, INDC(NDS)-0833, 2021). A site's number counts its element's sites in the structure's order.", "The gradients are those of the magnetic state, whose order, uneven filling of the orbitals or slight distortion can give a site a gradient or an asymmetry that the structure's symmetry forbids. Where it makes a site's atoms differ, the largest is given. An NQR line leaves out the hyperfine field of that order, which would split it.", "The remaining notes are on the crystal's structure and ground state.", "In our tests on ten oxides and oxychlorides of divalent Cu, the gap in r²SCAN with a U missed measured ones by 0.4 eV on average, and was from 1.0 too narrow to 0.4 too wide.", "r²SCAN+U can choose the wrong magnetic order, or give one to a crystal that really has none."], "caution": "Some of these results are doubtful; see the notes after them.", "structure": {"cell": {"a": 8.92, "b": 4.903, "c": 16.572, "beta": 118.36}, "sites": [["Ca", "2a", 0, 0, 0], ["Ca", "4e", 0.3043, 0.0383, 0.2653], ["Cu", "2d", 0.5, 0, 0.5], ["Cu", "4e", 0.2026, 0.5252, 0.3803], ["P", "4e", 0.034, 0.5155, 0.1597], ["P", "4e", 0.4377, 0.5087, 0.5941], ["O", "4e", 0.0317, 0.6731, 0.6431], ["O", "4e", 0.0909, 0.1442, 0.601], ["O", "4e", 0.1426, 0.5724, 0.8532], ["O", "4e", 0.1738, 0.0385, 0.7605], ["O", "4e", 0.2637, 0.5531, 0.509], ["O", "4e", 0.4286, 0.1912, 0.9178], ["O", "4e", 0.4362, 0.5967, 0.681], ["O", "4e", 0.5009, 0.7101, 0.8994]], "relaxed_in": "r²SCAN+U (U = 3 eV on Cu)", "starting_structure": "a measured one from the Crystallography Open Database"}, "values": {"sites": {"Ca1": {"Vzz_1e21_V_per_m2": 4.15, "asymmetry": 0.78, "isotope": "43Ca", "quadrupole_coupling_size_MHz": 4.09, "highest_NQR_line_MHz": 0.819}, "Ca2": {"Vzz_1e21_V_per_m2": -2.78, "asymmetry": 0.71, "isotope": "43Ca", "quadrupole_coupling_size_MHz": 2.75, "highest_NQR_line_MHz": 0.557}, "Cu1": {"Vzz_1e21_V_per_m2": -11.1, "asymmetry": 0.04, "Vzz_axis": "at 87° to its shortest bond (to O)", "isotope": "63Cu", "quadrupole_coupling_size_MHz": 59.0, "highest_NQR_line_MHz": 29.5}, "Cu2": {"Vzz_1e21_V_per_m2": 20.8, "asymmetry": 0.48, "Vzz_axis": "towards a neighbouring O", "isotope": "63Cu", "quadrupole_coupling_size_MHz": 111, "highest_NQR_line_MHz": 57.6}, "P1": {"Vzz_1e21_V_per_m2": -2.21, "asymmetry": 0.83}, "P2": {"Vzz_1e21_V_per_m2": -2.63, "asymmetry": 0.83}, "O1": {"Vzz_1e21_V_per_m2": 7.71, "asymmetry": 0.39, "isotope": "17O", "quadrupole_coupling_size_MHz": 4.77, "highest_NQR_line_MHz": 1.39}, "O2": {"Vzz_1e21_V_per_m2": 8.01, "asymmetry": 0.19, "isotope": "17O", "quadrupole_coupling_size_MHz": 4.96, "highest_NQR_line_MHz": 1.48}, "O3": {"Vzz_1e21_V_per_m2": 8.34, "asymmetry": 0.61, "isotope": "17O", "quadrupole_coupling_size_MHz": 5.16, "highest_NQR_line_MHz": 1.46}, "O4": {"Vzz_1e21_V_per_m2": 9.18, "asymmetry": 0.29, "isotope": "17O", "quadrupole_coupling_size_MHz": 5.68, "highest_NQR_line_MHz": 1.68}, "O5": {"Vzz_1e21_V_per_m2": 9.61, "asymmetry": 0.41, "isotope": "17O", "quadrupole_coupling_size_MHz": 5.95, "highest_NQR_line_MHz": 1.73}, "O6": {"Vzz_1e21_V_per_m2": -8.36, "asymmetry": 0.95, "isotope": "17O", "quadrupole_coupling_size_MHz": 5.17, "highest_NQR_line_MHz": 1.38}, "O7": {"Vzz_1e21_V_per_m2": 8.02, "asymmetry": 0.25, "isotope": "17O", "quadrupole_coupling_size_MHz": 4.96, "highest_NQR_line_MHz": 1.47}, "O8": {"Vzz_1e21_V_per_m2": 9.07, "asymmetry": 0.49, "isotope": "17O", "quadrupole_coupling_size_MHz": 5.61, "highest_NQR_line_MHz": 1.61}}}, "ground_state": {"method": "r²SCAN+U", "program": "dft", "energy_above_hull_meV_per_atom": 0, "magnetic_order": "ferrimagnetic", "kind_of_order_is_decided_in_this_method": false}, "notes_on_the_results": {"notes": ["By Löwdin's projections, Cu1's d orbitals hold 9.25 electrons, and dxy + dx²−y² − (dxz + dyz)/2 − dz² is −0.66, with z along the axis of Vzz; Cu2's d orbitals hold 9.24 electrons, and dxy + dx²−y² − (dxz + dyz)/2 − dz² is +0.69, with z along the axis of Vzz. These counts move charge from anions to cations, so they compare only between sites with like neighbours, and to about 0.03 electron. A positive imbalance makes Vzz more positive, but uneven p orbitals, which aren't counted, often outweigh it.", "Where the asymmetry is near 1, Vzz's sign and axis say little.", "The remaining notes are on the crystal's structure and ground state.", "The magnetic order is undecided, since the lowest states are too close to rank with confidence.", "The electrons with a U may settle in several states, and this is the lowest that a search found in this cell."]}, "run_times": {"this_property": ["r²SCAN+U single point with electric field gradients (52 atoms, 60 k-points, spin-polarised): 95 s on 16 vCPUs (AMD EPYC).", "r²SCAN+U single point (52 atoms, 60 k-points, spin-polarised): 1.8 min on 16 vCPUs (AMD EPYC).", "Together these used 55 vCPU-minutes."]}}